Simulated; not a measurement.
{"formula": "TlCu4F7", "space_group": "Immm", "property": "electric field gradients and quadrupole couplings", "method": {"name": "r²SCAN+U (U = 3 eV on Cu)", "program": "dft", "known_error": "In our tests on 74 crystals, none a known magnet or with a U, 83 quadrupole couplings lay typically 10% from the measured ones, but small ones can be far off, and in four salts with nearly degenerate d orbitals Fe's Mössbauer splittings were mostly 1.6 to 3 times too large."}, "notes": ["The gradients are for atoms at rest. Vzz is the tensor's principal value of largest size. A coupling is the size of eQVzz/h, for the isotope's tabulated quadrupole moment Q (Stone, IAEA, INDC(NDS)-0833, 2021). A site's number counts its element's sites in the structure's order.", "Spin–orbit coupling is left out, which can move the gradients at and beside Tl. In our tests it moved some heavy elements' by next to nothing, and Bi's in Bi₂Se₃ by over half.", "We haven't compared a gradient at Tl with measurement, so the known error doesn't cover it.", "The gradients are those of the magnetic state, whose order, uneven filling of the orbitals or slight distortion can give a site a gradient or an asymmetry that the structure's symmetry forbids. Where it makes a site's atoms differ, the largest is given. An NQR line leaves out the hyperfine field of that order, which would split it.", "The remaining notes are on the crystal's structure and ground state.", "r²SCAN+U can choose the wrong magnetic order, or give one to a crystal that really has none."], "caution": "Some of these results are doubtful; see the notes after them.", "structure": {"cell": {"a": 4.183, "b": 4.702, "c": 16.181}, "sites": [["Tl", "2a", 0, 0, 0], ["Cu", "4i", 0, 0, 0.3819], ["Cu", "4j", 0.5, 0, 0.2437], ["F", "2c", 0.5, 0.5, 0], ["F", "4i", 0, 0, 0.2557], ["F", "4j", 0.5, 0, 0.1249], ["F", "4j", 0.5, 0, 0.3655]], "relaxed_in": "r²SCAN+U (U = 3 eV on Cu)", "starting_structure": "a calculated one from the Alexandria database"}, "values": {"sites": {"Tl": {"Vzz_1e21_V_per_m2": 5.29, "asymmetry": 0.17}, "Cu1": {"Vzz_1e21_V_per_m2": -7.98, "asymmetry": 0.86, "Vzz_axis": "along b", "isotope": "63Cu", "quadrupole_coupling_size_MHz": 42.5, "highest_NQR_line_MHz": 23.7}, "Cu2": {"Vzz_1e21_V_per_m2": -7.83, "asymmetry": 0.14, "Vzz_axis": "along b", "isotope": "63Cu", "quadrupole_coupling_size_MHz": 41.7, "highest_NQR_line_MHz": 20.9}, "F1": {"Vzz_1e21_V_per_m2": 13.3, "asymmetry": 0.03}, "F2": {"Vzz_1e21_V_per_m2": 4.68, "asymmetry": 0.35}, "F3": {"Vzz_1e21_V_per_m2": -6.68, "asymmetry": 0.84}, "F4": {"Vzz_1e21_V_per_m2": -8.44, "asymmetry": 0.21}}}, "ground_state": {"method": "r²SCAN+U", "program": "dft", "energy_above_hull_meV_per_atom": 107, "magnetic_order": "ferromagnetic", "kind_of_order_is_decided_in_this_method": false}, "notes_on_the_results": {"notes": ["By Löwdin's projections, Cu1's d orbitals hold 9.57 electrons, and dxy + dx²−y² − (dxz + dyz)/2 − dz² is −0.35, with z along the axis of Vzz; Cu2's d orbitals hold 9.54 electrons, and dxy + dx²−y² − (dxz + dyz)/2 − dz² is −0.39, with z along the axis of Vzz. These counts move charge from anions to cations, so they compare only between sites with like neighbours, and to about 0.03 electron. A positive imbalance makes Vzz more positive, but uneven p orbitals, which aren't counted, often outweigh it.", "At Tl, F1, F2, F3 and F4, a coarser mesh of k-points may change the gradient by up to a quarter, or by 0.04 × 10²¹ V/m² where it is small.", "Where the asymmetry is near 1, Vzz's sign and axis say little.", "The remaining notes are on the crystal's structure and ground state.", "The crystal's relaxation began in space group Imm2 with 12 atoms in the primitive cell, and ended within 0.03 Å of the higher symmetry of space group Immm.", "The lowest calculated mixture of competing phases rests on the fitted energy of Cu, with which that metal's compounds are usually off by 0.1 eV for each of its atoms, and seldom by over 0.3. Alloys and other metal-rich compounds of Cu are left out in r²SCAN+U, and one of them might lower the mixture.", "The magnetic order is undecided, since the lowest states are too close to rank with confidence.", "The electrons with a U may settle in several states, and this is the lowest that a search found in this cell.", "The crystal comes out as a metal with its U, which suits insulators: a U favours moments, and an order of charges or orbitals that would open a gap can be missed."]}, "run_times": {"this_property": ["r²SCAN+U single point with electric field gradients, 2 runs (12 atoms, spin-polarised): 50 s (576 k-points) and 93 s (1,125 k-points) on 16 vCPUs (Intel Xeon).", "r²SCAN+U single point (12 atoms, 576 k-points, spin-polarised): 76 s on 16 vCPUs (Intel Xeon).", "Together these used 58 vCPU-minutes."]}}